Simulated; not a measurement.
{"formula": "TiNbMoZn", "space_group": "P4mm", "property": "relaxed structure and formation energy", "method": {"name": "r²SCAN", "program": "dft", "known_error": "On alloys and other crystals with few anions or none in our tests, it missed measured formation enthalpies by 0.05 eV per atom and volumes by 1.5% on average. Its competing phases and elements may have used any of our builds. Put on one zero, their energies agreed within 0.13 meV per atom in nine of ten, but about one magnetic run in fifty ended in another state."}, "notes": ["A learned potential took the relaxation's first steps, and DFT finished it. No distortion of lower symmetry was looked for, except any that an order of spins or orbitals brings, so the crystal may be unstable against one.", "The hull is built from a list of measured and predicted phases of these elements, in the same method. Most of those were relaxed by a learned potential and then loosely by DFT, which in a few left the potential's cell as it was.", "In our tests the cohesive energies of 22 transition metals missed by 0.4 eV per atom on average, and a compound carries its elements' errors in proportion.", "The states at the Fermi level are averaged over about 0.1 eV.", "Our list of phases has no other structure of this formula, so none was compared."], "structure": {"cell": {"a": 3.26, "c": 6.026}, "sites": [["Ti", "1a", 0, 0, 0], ["Nb", "1a", 0, 0, 0.4875], ["Mo", "1b", 0.5, 0.5, 0.2459], ["Zn", "1b", 0.5, 0.5, 0.7536]], "relaxed_in": "r²SCAN", "before_relaxation": {"source": "a calculated one from the Alexandria database", "space_group": "P4mm", "cell": {"a": 3.278, "c": 6.058}, "sites": [["Ti", "1a", 0, 0, 0], ["Nb", "1a", 0, 0, 0.4886], ["Mo", "1b", 0.5, 0.5, 0.2451], ["Zn", "1b", 0.5, 0.5, 0.7543]]}}, "values": {"formation_energy_eV_per_atom": -0.16, "energy_above_hull_meV_per_atom": 37, "cohesive_energy_eV_per_atom": 4.71, "band_gap_eV": 0.0, "states_at_fermi_level_per_eV_per_atom": 0.86, "unenhanced_sommerfeld_coefficient_mJ_per_K2_per_mol_of_atoms": 2.04, "density_g_per_cm3": 7.83, "volume_Å3_per_atom": 16.01, "magnetic_order": "none", "dimensions_of_bonding": 3, "is_polar": true, "nearest_neighbours_Å": {"Nb–Mo": 2.73, "Ti–Mo": 2.74, "Ti–Zn": 2.74}, "neighbours": {"Ti": "4 Mo at 2.74 Å, 4 Zn at 2.74 Å, 2 Nb at 2.94 and 3.09 Å and 4 Ti at 3.26 Å", "Nb": "4 Mo at 2.73 Å, 4 Zn at 2.81 Å, 2 Ti at 2.94 and 3.09 Å and 4 Nb at 3.26 Å", "Mo": "4 Nb at 2.73 Å, 4 Ti at 2.74 Å, 2 Zn at 2.97 and 3.06 Å and 4 Mo at 3.26 Å", "Zn": "4 Ti at 2.74 Å, 4 Nb at 2.81 Å, 2 Mo at 2.97 and 3.06 Å and 4 Zn at 3.26 Å"}, "lowest_mixture_of_other_formulas": [{"formula": "NbMo", "space_group": "Pm-3m", "share_of_atoms": 0.5, "formation_energy_eV_per_atom": -0.13, "structure_is_from": "OQMD"}, {"formula": "TiZn", "space_group": "P4/mmm", "share_of_atoms": 0.5, "formation_energy_eV_per_atom": -0.263, "structure_is_by_analogy": true}], "energy_above_that_mixture_meV_per_atom": 37}, "notes_on_the_results": {"notes": ["The formation energy is relative to ω-Ti (lower in r²SCAN than its usual form), bcc Nb, bcc Mo and hcp Zn.", "No lower state came from starting with parallel or opposed spins."]}, "run_times": {"relaxation_and_ground_state": ["The learned potential PET-MAD, first guess at the structure, which DFT may not use (4 atoms): 13 s on 4 vCPUs (AMD EPYC).", "r²SCAN single point, 10 runs: from 6 s (4 atoms, 486 k-points, light settings) to 38 s (8 atoms, 256 k-points, spin-polarised, light settings) on 4 vCPUs, summing to 2.5 min.", "r²SCAN relaxation (4 atoms, 576 k-points, 6 steps): 15 s on 4 vCPUs (Intel Xeon).", "r²SCAN relaxation (4 atoms, 3,200 k-points, 6 steps): 18 s on 16 vCPUs (AMD EPYC).", "r²SCAN single point with band energies (4 atoms, 720 k-points, bands at 306 k-points): 16 s on 4 vCPUs (AMD EPYC).", "Together these used 18 vCPU-minutes."]}}